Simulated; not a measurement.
{"formula": "MnV3S8", "space_group": "P6_3mc", "property": "Bader charges", "method": {"name": "r²SCAN, with Bader's analysis of the density", "program": "our DFT code", "known_error": "In our tests on over 100 crystals, our DFT code's and VASP's mean charges of an element differed by 0.01 e in the median, and by about 0.3 e at most, in perchlorates, where our DFT code's match a calculation with all the electrons."}, "notes": ["Sites are numbered by element in the order of the structure's list, and are given only where an element's atoms differ by 0.05 e or more.", "A Bader charge is not an oxidation state: in a salt it's usually smaller, and in an alloy it also counts how the atoms share the space.", "Our own script averages the atoms' charges, and gives any maximum of the density on a bond between two like atoms of a non-metal or metalloid to those atoms.", "Electrons between the atoms, as in an electride, count as an atom's unless the density has a maximum there.", "The remaining notes are on the crystal's structure and ground state.", "r²SCAN can give a metal moments that are too large, or that the real one lacks, and can choose the wrong order."], "caution": "The crystal's structure or ground state is in some doubt; see the notes after the results.", "values": {"mean_charges_e": {"Mn": 1.33, "V": 1.59, "S": -0.76}, "charges_of_unlike_sites_e": {"S1": -0.76, "S2": -0.84, "S3": -0.76, "S4": -0.74}, "mean_basin_volumes_Å3": {"Mn": 9.3, "V": 8.8, "S": 22.8}}, "structure": {"cell": {"a": 6.748, "c": 11.079}, "sites": [["Mn", "2b", "1/3", "2/3", 0], ["V", "6c", 0.1818, 0.8182, 0.2685], ["S", "2a", 0, 0, 0.1628], ["S", "2b", "1/3", "2/3", 0.403], ["S", "6c", 0.1694, 0.8306, 0.8732], ["S", "6c", 0.4897, 0.5103, 0.1307]], "relaxed_in": "r²SCAN", "starting_structure": "a calculated one from the Alexandria database"}, "ground_state": {"method": "r²SCAN", "program": "our DFT code", "energy_above_hull_meV_per_atom": 70, "magnetic_order": "ferromagnetic"}, "notes_on_the_results": {"notes": ["The remaining notes are on the crystal's structure and ground state.", "The ground state's bands, in r²SCAN, touch or overlap only slightly, and that functional can close a real gap."]}, "run_times": {"this_property": ["Our DFT code, r²SCAN single point with Bader charges (24 atoms, 320 k-points, spin-polarised): 57 s on 16 vCPUs (Intel Xeon)."]}}